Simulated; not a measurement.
{"formula": "Rb3NaZn2H8", "space_group": "P-3m1", "property": "band gap", "method": {"name": "HSE06, without phonons or spin–orbit coupling, but for the values that name the coupling", "program": "dft", "known_error": "In our tests on crystals other than halides to which it gave 4 to 6 eV, HSE06 missed 14 measured band gaps by 0.4 eV on average, nearly always too narrow, and 28 edges of absorption by as much, either way."}, "values": {"band_gap_eV": 4.96, "gap_type": "indirect", "valence_top_at": "Γ", "conduction_bottom_at": "K", "least_direct_gap_eV": 5.02, "least_direct_gap_at": "Γ", "band_gap_with_spin_orbit_eV": 4.96}, "structure": {"cell": {"a": 5.925, "c": 7.83}, "sites": [["Rb", "1a", 0, 0, 0], ["Rb", "2d", "1/3", "2/3", 0.3165], ["Na", "1b", 0, 0, 0.5], ["Zn", "2d", "1/3", "2/3", 0.7556], ["H", "2d", "1/3", "2/3", 0.9609], ["H", "6i", 0.183, 0.817, 0.676]], "relaxed_in": "r²SCAN", "starting_structure": "a calculated one, made by putting other elements into a structure from the Materials Project or the Crystallography Open Database and relaxing it with the learned potential PET-OMat"}, "ground_state": {"method": "r²SCAN", "program": "dft", "energy_above_hull_meV_per_atom": 1, "band_gap_eV": 4.36, "magnetic_order": "none"}, "notes_on_the_results": {"notes": ["Spin–orbit coupling doesn't change the gap in r²SCAN on this structure, and so is taken not to change HSE06's."]}, "run_times": {"this_property": ["HSE06 single point with band energies (14 atoms, 36 k-points, bands at 4 k-points): 22 s on 16 vCPUs (Intel Xeon).", "r²SCAN+SOC single point with band energies (14 atoms, 48 k-points, with a search for the band edges over many further k-points): 4 s on 16 vCPUs (AMD EPYC).", "Together these used 6.9 vCPU-minutes.", "Of these, the runs added for a study of the band edges with spin–orbit coupling (methods run: r²SCAN+SOC) used 64 vCPU-seconds.", "A calculation may also rest on runs that weren't added for it."]}}